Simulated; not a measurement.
{"step": "Al(CH3CH(CH2)CH3)2* → Al(CH3CH(CH2)CH3)* + CH3CH(CH2)CH3*", "abbreviations": {"CH3CH(CH2)CH3": "isobutyl, C4H9"}, "face": "RuAl(110)", "about": "Part of a network of reactions for the thermal atomic layer deposition of RuAl on itself. The slab was cut from the crystal at rev-vdW-DF2's lattice (a = 2.993 Å), and is 6.3 Å thick, with its lowest 50% of atoms held and Al and Ru outermost. In rev-vdW-DF2 its surface energy is 42% above that of the lowest face that was tried, (100), at chemical potentials midway between those of the film's equilibria with its two neighbouring solids. In rev-vdW-DF2's tests of this slab with Cl, CO and an adatom, a finer k-mesh than the energies' moved an energy of adsorption by up to 0.007 eV (0.4%), a wider cell (where the site was the same) by 0.01 eV (0.6%), and more held layers by 0.05 eV (2.7%), where the percentages are of those energies' mean size. The clean slab has no moment in rev-vdW-DF2, but r²SCAN+rVV10 has a magnetic state that is 1 meV an atom lower, which isn't used.", "method": "Plane-wave PAW DFT in our DFT code. rev-vdW-DF2 made the structures and vibrations, from starts that learned potentials proposed, and r²SCAN+rVV10, optB88-vdW and RPBE are single points on those structures. optB88-vdW is close kin to rev-vdW-DF2, so their agreement shows little, and RPBE has no dispersion, so it binds large fragments too weakly. A star marks what is adsorbed. Each fragment is alone in its cell on a clean face, where a film that grows is crowded and rough. Energies are electronic, with no zero-point energy unless they say so. The slab is Al32Ru32, with its lowest 32 atoms held, in a cell of 1.01 nm² by 25 Å, with a dipole correction. Its k-mesh is 2×2 shifted for structures and 3×3 for energies, which are extrapolated from a Gaussian smearing of 0.2 eV. Each energy had a search for lower electronic states. rev-vdW-DF2's also tested for a magnet, and the other methods have spin only where it found one. Wavenumbers are with the slab held still, so by the reduced mass the stretch of a bond to one of its atoms is too low, by up to about half where that atom is much the lighter. Reactants and products are each at their lowest found, and apart, from runs that aren't among those timed here. Atoms count as bonded within 1.22 times the sum of their covalent radii plus 0.1 Å, and hollows of different stacking aren't told apart.", "search": "The learned potential PET-MAD began 18 scans and 40 guesses with the bonds half made, and refined the lowest, which it also tried at 24 other places. Another learned potential climbed from 32 copies of the lowest tops. DFT tried 4 of the lowest paths, and a lower one may exist. Moves between sites and conformers are taken to be faster than the step. One calculator jumped between all these structures, which is the likely cause of any warning on its trajectory's energy.", "known_errors": ["Against 15 barriers of small molecules on Ru, Rh, Ir and NiAl, derived from measurements (three are those of functionals that match molecular beams, one of them RPBE), the mean absolute error was 0.41 eV (46% of the mean size) in rev-vdW-DF2, 0.50 (55%) in r²SCAN+rVV10, 0.35 (39%) in optB88-vdW and 0.16 (18%) in RPBE. On average rev-vdW-DF2 put the 7 from the gas 0.56 eV (77%) too low, the 5 splittings on the surface 0.29 eV (31%) too low and the 3 recombinations 0.28 eV (22%) too high. In rev-vdW-DF2, 29 differences between them of over 0.2 eV (0.87 on average) were 58% off, and 86% had the right sign. So rev-vdW-DF2 missed our pass mark (0.2 eV and 25%, with differences under 50% off and 85% right in sign). RPBE met it. Trends between faces are barely tested. No measured case had a halogen, a precursor or a large ligand, or was on Mo or a silicide.", "In all 26 whole reactions that were checked against tabulated enthalpies (of metal halides, carbonyls and RuO₄), all four methods put the way from the gaseous precursor to the film too far uphill, by a mean 1.6 to 1.9 eV a molecule (47% to 57% of the mean size). Their spread doesn't show this error, and how it's shared among the steps is unknown.", "A random 162 steps were searched again on PET-MAD alone, about three times as hard and from another seed. In rev-vdW-DF2 its top was over 0.1 eV lower (about 14% of a typical barrier) in 24, and that much higher in 11. Only 10 of the lower ones were converged saddles that lead to the products, and those were at most 0.5 eV lower.", "As a test of the program alone, VASP made r²SCAN+rVV10 single points on the same structures for 1099 steps of smaller fragments without spin. Its barriers differed from our DFT code's by a mean 0.004 eV (0.6% of their mean size), and by at most 0.03."], "outcome": "The top is a saddle that was converged on DFT's forces, with a negative curvature along its mode. DFT relaxations from its two sides gave the structures before and after it. Those could stop at 0.05 eV/Å, so either may be a shelf and no true minimum.", "top_above_the_reactants_eV": {"rev-vdW-DF2": 0.16, "r²SCAN+rVV10": 0.17, "optB88-vdW": 0.14, "RPBE": 0.14, "range": "0.03 eV, 20% of their mean size (0.03 eV without RPBE)"}, "reaction_energy_eV": {"rev-vdW-DF2": -0.33, "r²SCAN+rVV10": -0.42, "optB88-vdW": -0.2, "RPBE": -0.42, "range": "0.22 eV, 64% of their mean size (0.22 eV without RPBE)", "signs": "agree"}, "rates": {"about": "By transition-state theory, at kT/h over the highest in free energy of the top and the two sides, with no tunnelling, diffusion or count of equivalent paths. Where two fragments meet, a constant is per site, and is to be multiplied by both coverages. The adsorbate's atoms vibrate harmonically on a rigid slab, with imaginary modes and those under 50 cm⁻¹ raised to that, which understates the entropy of what is loosely bound.", "°C": [200, 300, 400], "forward": {"rev-vdW-DF2_zero_point_change_to_the_top_eV": 0.01, "rev-vdW-DF2_prefactor_over_the_top_at_300_°C_per_s": "2.3e+12", "log10_rate_constant_per_s": {"rev-vdW-DF2": [10.6, 10.9, 11.1], "r²SCAN+rVV10": [10.4, 10.7, 11.0], "optB88-vdW": [10.7, 11.0, 11.2], "RPBE": [10.7, 11.0, 11.2], "range": [0.3, 0.3, 0.2], "range_without_RPBE": [0.3, 0.3, 0.2]}}, "backward": {"rev-vdW-DF2_zero_point_change_to_the_top_eV": 0.04, "rev-vdW-DF2_prefactor_over_the_top_at_300_°C_per_s": "2.2e+12", "log10_rate_constant_per_s": {"rev-vdW-DF2": [6.8, 7.8, 8.5], "r²SCAN+rVV10": [5.6, 6.8, 7.7], "optB88-vdW": [8.3, 9.0, 9.5], "RPBE": [5.9, 7.1, 7.9], "range": [2.7, 2.2, 1.8], "range_without_RPBE": [2.7, 2.2, 1.8]}}}, "in_rev-vdW-DF2": {"apart": {"Al(CH3CH(CH2)CH3)2*": "Al to 2 Al and 2 Ru; C to 1 Ru", "Al(CH3CH(CH2)CH3)*": "Al to 2 Al and 2 Ru", "CH3CH(CH2)CH3*": "C to 1 Al and 2 Ru; H to 1 Ru (×2); C to 1 Ru"}, "along_the_path": {"before": {"eV_against_the_top_on_the_structures_mesh": -0.06, "parting_Al1–C15_Å": 2.14, "bonded": "Al to 2 Al and 2 Ru; C to 1 Ru"}, "top": {"eV_against_the_top_on_the_structures_mesh": 0.0, "parting_Al1–C15_Å": 2.5, "bonded": "Al to 2 Al and 2 Ru; C to 1 Ru"}, "after": {"eV_against_the_top_on_the_structures_mesh": -0.17, "parting_Al1–C15_Å": 3.09, "bonded": "Al to 2 Al and 2 Ru; C to 2 Ru; H to 1 Ru"}}, "at_the_top": {"bonds_to_the_slab_Å": {"Al1–Ru(s)": [2.44, 2.48], "Al1–Al(s)": [2.75, 3.05], "C15–Ru(s)": [2.26]}, "own_bonds_Å": {"Al1–C2": 1.99, "C2–C5": 1.54, "C5–C7": 1.53, "C5–C11": 1.53, "Al1–C15": 2.5, "C15–C18": 1.56, "C18–C20": 1.52, "C18–C24": 1.54}, "bader_charge_e": 0.7, "bader_charges_e": {"Al1": 1.8, "C2": -0.67, "C5": 0.08, "C7": 0.01, "C11": 0.03, "C15": -0.33, "C18": 0.07, "C20": -0.0, "C24": 0.02}, "work_function_eV": {"clean": 4.91, "with_it": 4.23}, "d_band_centre_of_the_bonded_atoms_when_clean_eV": -0.83, "largest_move_of_a_slab_atom_Å": 0.24, "wavenumbers_cm-1": "53i 41 44 59 73 94 98 119 135 162 189 206 219 229 243 250 273 295 359 369 378 410 422 523 598 623 654 782 798 886 893 900 925 937 941 973 990 1040 1049 1128 1135 1145 1148 1176 1184 1262 1295 1297 1313 1326 1340 1352 1359 1362 1384 1396 1418 1420 1433 1440 1444 1445 1447 2672 2771 2780 2798 2881 2909 2911 2924 2931 2938 2950 2955 2984 2989 2992 2996 2998 3005", "structure_Å": "Al1 0.00 0.00 1.95; C2 0.97 -0.05 3.69; H3 0.32 -0.40 4.51; H4 1.22 1.00 3.92; C5 2.26 -0.89 3.67; H6 2.85 -0.62 2.76; C7 1.97 -2.39 3.59; H8 2.90 -2.98 3.60; H9 1.43 -2.66 2.66; H10 1.36 -2.71 4.45; C11 3.14 -0.57 4.89; H12 2.59 -0.81 5.82; H13 3.41 0.49 4.91; H14 4.07 -1.17 4.87; C15 -1.76 -1.74 2.32; H16 -0.90 -2.25 2.80; H17 -2.48 -2.59 2.17; C18 -2.41 -0.82 3.39; H19 -1.77 0.09 3.54; C20 -3.80 -0.30 3.05; H21 -4.22 0.27 3.89; H22 -3.80 0.38 2.17; H23 -4.49 -1.14 2.83; C24 -2.44 -1.56 4.73; H25 -2.84 -0.92 5.53; H26 -3.09 -2.45 4.65; H27 -1.44 -1.91 5.02; Al(s) -1.94 1.29 -0.01; Al(s) 1.45 -1.14 -0.09; Ru(s) 0.66 1.37 -0.01; Ru(s) -1.19 -1.20 0.19"}}, "run_times": ["a search for a fragment's poses with the learned potential PET-MAD (91 atoms): 623 s on 16 vCPUs (AMD EPYC).", "a search for a step's saddles with the learned potential PET-MAD (91 atoms): 797 s on 16 vCPUs (AMD EPYC).", "rev-vdW-DF2 search for a saddle and its ends in our DFT code, with the learned potential PET-MAD choosing the steps, 2 runs (91 atoms): 500 to 1,387 s each on 16 vCPUs (Intel Xeon).", "rev-vdW-DF2 relaxation of a slab in our DFT code (64 atoms): 22 s on 16 vCPUs (AMD EPYC).", "rev-vdW-DF2 single point on a slab in our DFT code, with a search for lower electronic states, 3 runs (64 to 91 atoms): 15 to 615 s each on 16 vCPUs (AMD EPYC, Intel Xeon).", "r²SCAN+rVV10 single point on a slab in our DFT code, with a search for lower electronic states, 2 runs (64 to 91 atoms): 187 to 202 s each on 16 vCPUs (Intel Xeon).", "optB88-vdW single point on a slab in our DFT code, with a search for lower electronic states, 2 runs (64 to 91 atoms): 29 to 43 s each on 16 vCPUs (AMD EPYC, Intel Xeon).", "RPBE single point on a slab in our DFT code, with a search for lower electronic states, 2 runs (64 to 91 atoms): 24 to 62 s each on 16 vCPUs (AMD EPYC, Intel Xeon).", "searches for saddles and their ends with a learned potential, and not DFT (91 atoms): 24 s on one shared H100.", "rev-vdW-DF2 force constants of an adsorbate by finite differences in our DFT code, 5 runs (91 atoms): 245 to 963 s each on 16 vCPUs (AMD EPYC, Intel Xeon)."]}